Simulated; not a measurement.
{"material": "amorphous SnO₂ on Si", "family": "amorphous insulators on silicon, germanium and other cubic channels", "design": {"channel": "Si", "host": "Sn", "guest": null, "share": 0.5, "nitrogen": 0}, "what": "one periodic stack of amorphous SnO₂ and Si(001), with two interfaces", "formula": "Sn40O96Si88", "method": "A stack is periodic, with two abrupt interfaces on Si(001), and has no native oxide, interlayer, hydrogen or fixed charge. The insulator has just enough extra anions to take the electrons of the faces' cut bonds. The insulator was melted and quenched between the faces by the learned potential PET-MAD, with every mass set to 25 u, under restraints that keep the channel whole, its back bonds free of anions, the anions apart and the film unpolarised. Then r²SCAN relaxed it for up to about eight steps at one k-point, with the channel's inner planes held, and lined up the two sides by the potentials at their atoms. The insulator's edges are medians over 6 cells of the glass alone, which PET-MAD quenched and r²SCAN relaxed. They are from PBE0 with 1/ε∞ of exact exchange, in one snapshot of PET-MAD's zero-point and 300 K vibrations. The channel's edges are HSE06's at r²SCAN's lattice, with the valence edge raised as spin–orbit coupling raises r²SCAN's. The code is our DFT code, but for the channel's lattice and spin–orbit shift and the glass's ε∞, which are VASP's.", "check_against_measurements": {"summary": "This method failed its check, against internal photoemission from one group on 12 channels and photoemission from seven groups on silicon. Between channels, a change in the insulator's conduction edge over the channel's valence edge was 0.68 eV off (root mean square), where 0.5 was allowed and predicting no change gives 0.70. A change of insulator was 0.69 eV off for electrons, against 0.64, and 0.87 for holes, against 0.92. Without silica, both were about twice as far off as predicting no change. Against internal photoemission, the conduction edges of insulators other than silica lay 0.5 eV too low on silicon, on average, and 0.5 eV too high on germanium. Barriers for holes were 0.7 eV too high on average, and Al₂O₃'s and HfO₂'s on silicon 0.9 to 2.3 eV too high. Nine of the alloy channels weren't compared, SiGe among them. The channel's gap, which the barrier for electrons subtracts, is unchecked, as are the density, the permittivity and the bonds.", "properties": {}}, "caveats": ["The potential feels no long-range field, and it sets where the ions near the interface end up, and so the interface's dipole. Melting eight pairs again in r²SCAN moved their mean barriers by up to 0.7 eV, and the standard errors leave that out.", "A stack has a gap if r²SCAN gives it over 0.3 eV at its one k-point. The others are averaged in, and the mean is unsound if they are the majority.", "By our own rule, a cell is partly crystallised if its cations' strongest Bragg peak is over half a perfect crystal's. Glassy ones have 0.15 to 0.4 of it, and some lie between.", "The hybrid's gaps of these glasses can miss those of real films by about 2 eV either way. Silica's is 9.9 eV against a measured 8.9 (Afanas'ev and Stesmans, 2000)."], "this_stack": {"electron_barrier_ev": null, "hole_barrier_ev": null, "r2scan_gap_at_one_k_point_ev": 0.046}, "mean_of_all_stacks": {"electron_barrier_ev": null, "hole_barrier_ev": null, "percent_with_a_gap": 20.0}, "partly_crystallised": false, "strongest_bragg_peak_of_the_cations": 0.294, "mean_atom_of_the_channel_faces": {"bonds_to_insulator_anions": 2.125, "bonds_to_insulator_cations": 0.0, "bonds_along_the_face": 0.0, "share_with_under_four_bonds": 0.0}, "largest_force_left_ev_angstrom": 0.09, "quench_ps": 14.1, "structure_from_learned_potential": {"lattice_angstrom": [[10.88, 0.0, 0.0], [0.0, 10.88, 0.0], [0.0, 0.0, 31.611]], "sites_fractional": [["Si", 0.016, 0.0179, 0.4347], ["Si", 0.2525, 0.2011, 0.4397], ["Si", 0.9994, 0.5374, 0.428], ["Si", 0.2286, 0.721, 0.4346], ["Si", 0.518, 0.005, 0.4311], ["Si", 0.7332, 0.2082, 0.4364], ["Si", 0.5145, 0.5066, 0.4346], ["Si", 0.7148, 0.7238, 0.4277], ["Si", 0.1105, 0.3924, 0.3853], ["Si", 0.3812, 0.1146, 0.3885], ["Si", 0.1223, 0.8694, 0.3916], ["Si", 0.3722, 0.6163, 0.3897], ["Si", 0.6299, 0.3665, 0.3928], ["Si", 0.8762, 0.1196, 0.3882], ["Si", 0.6168, 0.8678, 0.3849], ["Si", 0.8639, 0.6341, 0.3834], ["Si", 0.9956, 0.2487, 0.3446], ["Si", 0.2476, 0.9952, 0.3463], ["Si", 0.9995, 0.7541, 0.3442], ["Si", 0.2493, 0.5023, 0.343], ["Si", 0.5005, 0.2498, 0.3466], ["Si", 0.7489, 0.9957, 0.3448], ["Si", 0.4908, 0.744, 0.3441], ["Si", 0.7466, 0.493, 0.3452], ["Si", 0.125, 0.125, 0.3011], ["Si", 0.375, 0.375, 0.3011], ["Si", 0.125, 0.625, 0.3011], ["Si", 0.375, 0.875, 0.3011], ["Si", 0.625, 0.125, 0.3011], ["Si", 0.875, 0.375, 0.3011], ["Si", 0.625, 0.625, 0.3011], ["Si", 0.875, 0.875, 0.3011], ["Si", 0.0, 0.0, 0.2581], ["Si", 0.25, 0.25, 0.2581], ["Si", 0.0, 0.5, 0.2581], ["Si", 0.25, 0.75, 0.2581], ["Si", 0.5, 0.0, 0.2581], ["Si", 0.75, 0.25, 0.2581], ["Si", 0.5, 0.5, 0.2581], ["Si", 0.75, 0.75, 0.2581], ["Si", 0.125, 0.375, 0.2151], ["Si", 0.375, 0.125, 0.2151], ["Si", 0.125, 0.875, 0.2151], ["Si", 0.375, 0.625, 0.2151], ["Si", 0.625, 0.375, 0.2151], ["Si", 0.875, 0.125, 0.2151], ["Si", 0.625, 0.875, 0.2151], ["Si", 0.875, 0.625, 0.2151], ["Si", 0.0, 0.25, 0.1721], ["Si", 0.25, 0.0, 0.1721], ["Si", 0.0, 0.75, 0.1721], ["Si", 0.25, 0.5, 0.1721], ["Si", 0.5, 0.25, 0.1721], ["Si", 0.75, 0.0, 0.1721], ["Si", 0.5, 0.75, 0.1721], ["Si", 0.75, 0.5, 0.1721], ["Si", 0.125, 0.125, 0.1291], ["Si", 0.375, 0.375, 0.1291], ["Si", 0.125, 0.625, 0.1291], ["Si", 0.375, 0.875, 0.1291], ["Si", 0.625, 0.125, 0.1291], ["Si", 0.875, 0.375, 0.1291], ["Si", 0.625, 0.625, 0.1291], ["Si", 0.875, 0.875, 0.1291], ["Si", 0.001, 0.9998, 0.0843], ["Si", 0.2512, 0.2501, 0.0838], ["Si", 0.0079, 0.4915, 0.0864], ["Si", 0.2523, 0.754, 0.0838], ["Si", 0.506, 0.9894, 0.0837], ["Si", 0.7498, 0.2517, 0.0849], ["Si", 0.4993, 0.4974, 0.0844], ["Si", 0.7527, 0.7498, 0.0849], ["Si", 0.1357, 0.3814, 0.0383], ["Si", 0.3893, 0.1274, 0.0441], ["Si", 0.1231, 0.8746, 0.039], ["Si", 0.3842, 0.6318, 0.0411], ["Si", 0.6184, 0.3673, 0.0397], ["Si", 0.8862, 0.1378, 0.0421], ["Si", 0.635, 0.8703, 0.0364], ["Si", 0.8809, 0.6156, 0.0467], ["Si", 0.0312, 0.2397, 0.9933], ["Si", 0.1843, 0.9948, 0.9791], ["Si", 0.0178, 0.7152, 0.0001], ["Si", 0.2461, 0.5313, 0.9957], ["Si", 0.5203, 0.2134, 0.9933], ["Si", 0.7487, 0.0274, 0.0], ["Si", 0.5344, 0.7149, 0.9922], ["Si", 0.7433, 0.5097, 0.0024], ["O", 0.5364, 0.8493, 0.8221], ["Sn", 0.3367, 0.8822, 0.6215], ["O", 0.0696, 0.6754, 0.5729], ["Sn", 0.6155, 0.2639, 0.8747], ["O", 0.8609, 0.5471, 0.785], ["O", 0.0557, 0.4291, 0.5347], ["O", 0.2123, 0.3275, 0.4162], ["Sn", 0.2144, 0.8846, 0.7654], ["Sn", 0.8262, 0.1335, 0.6446], ["Sn", 0.7793, 0.163, 0.7451], ["O", 0.4333, 0.1716, 0.6978], ["O", 0.6261, 0.3839, 0.8255], ["O", 0.3581, 0.6705, 0.6306], ["Sn", 0.2397, 0.6037, 0.5877], ["O", 0.8946, 0.4169, 0.5953], ["Sn", 0.2155, 0.5915, 0.7606], ["Sn", 0.1091, 0.4272, 0.6867], ["Sn", 0.7002, 0.9389, 0.8078], ["O", 0.1099, 0.9374, 0.9397], ["O", 0.2583, 0.2688, 0.5794], ["O", 0.673, 0.1079, 0.6849], ["Sn", 0.9104, 0.7358, 0.9005], ["O", 0.5797, 0.4102, 0.9114], ["O", 0.328, 0.5093, 0.5453], ["Sn", 0.5113, 0.7356, 0.7699], ["Sn", 0.4778, 0.8007, 0.8834], ["O", 0.7745, 0.2375, 0.9078], ["O", 0.3304, 0.0031, 0.9697], ["O", 0.0789, 0.7637, 0.8752], ["O", 0.3707, 0.9886, 0.7518], ["Sn", 0.2922, 0.1651, 0.7406], ["O", 0.2541, 0.0568, 0.6349], ["O", 0.6287, 0.8621, 0.7443], ["O", 0.1547, 0.0206, 0.722], ["Sn", 0.8952, 0.397, 0.9121], ["O", 0.1094, 0.4326, 0.7514], ["O", 0.2312, 0.1248, 0.8854], ["O", 0.792, 0.6286, 0.5294], ["O", 0.1207, 0.5595, 0.8164], ["O", 0.7702, 0.7587, 0.8047], ["O", 0.5101, 0.2002, 0.6192], ["O", 0.455, 0.4377, 0.4739], ["Sn", 0.583, 0.3025, 0.6718], ["Sn", 0.2715, 0.2615, 0.8432], ["O", 0.105, 0.7437, 0.7492], ["O", 0.4146, 0.3909, 0.6582], ["Sn", 0.8739, 0.7127, 0.7511], ["Sn", 0.8519, 0.0665, 0.529], ["O", 0.7998, 0.2184, 0.4831], ["Sn", 0.8151, 0.051, 0.8982], ["O", 0.2019, 0.2595, 0.6872], ["O", 0.4585, 0.7205, 0.7096], ["O", 0.6436, 0.6127, 0.988], ["O", 0.6375, 0.1222, 0.9887], ["O", 0.5476, 0.6306, 0.8636], ["Sn", 0.407, 0.8415, 0.5196], ["O", 0.6414, 0.3202, 0.7333], ["O", 0.9804, 0.1949, 0.5414], ["O", 0.4595, 0.2171, 0.947], ["O", 0.1393, 0.1031, 0.44], ["O", 0.224, 0.5705, 0.6945], ["Sn", 0.0678, 0.3091, 0.5848], ["Sn", 0.0096, 0.1214, 0.8104], ["Sn", 0.8047, 0.4897, 0.6472], ["O", 0.1146, 0.9506, 0.8135], ["O", 0.014, 0.1819, 0.6282], ["O", 0.9193, 0.4817, 0.4661], ["O", 0.1856, 0.1644, 0.7909], ["O", 0.6797, 0.989, 0.5241], ["O", 0.4782, 0.9312, 0.6568], ["O", 0.0202, 0.5397, 0.9058], ["O", 0.9493, 0.9966, 0.4795], ["O", 0.6241, 0.4988, 0.6639], ["O", 0.9104, 0.2575, 0.7794], ["O", 0.8621, 0.0223, 0.7829], ["Sn", 0.1439, 0.9469, 0.8783], ["O", 0.4355, 0.9722, 0.5681], ["O", 0.5464, 0.9561, 0.909], ["Sn", 0.9311, 0.5575, 0.5569], ["O", 0.1426, 0.4537, 0.6219], ["O", 0.3901, 0.4993, 0.7449], ["O", 0.4842, 0.7153, 0.9438], ["O", 0.5552, 0.7456, 0.5303], ["O", 0.7532, 0.1163, 0.5858], ["Sn", 0.522, 0.4009, 0.7745], ["O", 0.3262, 0.9123, 0.8778], ["Sn", 0.7272, 0.7986, 0.5266], ["O", 0.9855, 0.0649, 0.8707], ["Sn", 0.7194, 0.5703, 0.8334], ["O", 0.1361, 0.1334, 0.9894], ["O", 0.8779, 0.8813, 0.5576], ["O", 0.6167, 0.6174, 0.4426], ["Sn", 0.084, 0.0345, 0.6644], ["O", 0.6985, 0.0907, 0.85], ["O", 0.4513, 0.9575, 0.473], ["Sn", 0.9937, 0.3076, 0.4836], ["O", 0.2891, 0.7879, 0.5664], ["O", 0.1343, 0.6288, 0.9838], ["O", 0.0002, 0.2824, 0.9457], ["O", 0.7699, 0.8043, 0.4655], ["O", 0.9351, 0.4748, 0.6895], ["O", 0.8533, 0.4129, 0.8509], ["Sn", 0.9699, 0.8075, 0.6091], ["O", 0.2842, 0.2336, 0.4878], ["Sn", 0.1709, 0.5859, 0.8762], ["Sn", 0.3792, 0.346, 0.5249], ["O", 0.6031, 0.577, 0.7794], ["O", 0.9302, 0.754, 0.9614], ["O", 0.449, 0.191, 0.8632], ["O", 0.3172, 0.4856, 0.9539], ["O", 0.7537, 0.3052, 0.6481], ["O", 0.524, 0.2397, 0.531], ["O", 0.3243, 0.7345, 0.785], ["O", 0.8206, 0.4515, 0.965], ["O", 0.9178, 0.9586, 0.6438], ["O", 0.1131, 0.6263, 0.444], ["Sn", 0.3316, 0.2262, 0.6376], ["O", 0.6236, 0.1078, 0.4409], ["O", 0.0794, 0.2991, 0.8408], ["O", 0.6244, 0.0833, 0.767], ["O", 0.7875, 0.6105, 0.8902], ["O", 0.8621, 0.6562, 0.6167], ["O", 0.3042, 0.4344, 0.8666], ["Sn", 0.3994, 0.0674, 0.9124], ["O", 0.1346, 0.8605, 0.6358], ["O", 0.3811, 0.2801, 0.7849], ["O", 0.8213, 0.9951, 0.9571], ["O", 0.9128, 0.1396, 0.7006], ["O", 0.8136, 0.8778, 0.8768], ["Sn", 0.4413, 0.5233, 0.9065], ["Sn", 0.4155, 0.5678, 0.6816], ["Sn", 0.5701, 0.101, 0.5672], ["O", 0.2901, 0.7639, 0.4781], ["Sn", 0.5337, 0.9978, 0.7133], ["Sn", 0.9854, 0.4204, 0.8037], ["O", 0.3274, 0.665, 0.8879]]}, "structure_after_r2scan": {"lattice_angstrom": [[10.88, 0.0, 0.0], [0.0, 10.88, 0.0], [0.0, 0.0, 31.611]], "sites_fractional": [["Si", 0.0197, 0.022, 0.434], ["Si", 0.2577, 0.2042, 0.4411], ["Si", 0.0053, 0.5468, 0.4307], ["Si", 0.2349, 0.7262, 0.435], ["Si", 0.5185, 0.0129, 0.4312], ["Si", 0.7353, 0.2118, 0.4362], ["Si", 0.5161, 0.5112, 0.4346], ["Si", 0.7196, 0.723, 0.4293], ["Si", 0.1126, 0.3959, 0.3884], ["Si", 0.3818, 0.119, 0.3884], ["Si", 0.1254, 0.8723, 0.3911], ["Si", 0.3739, 0.6197, 0.3889], ["Si", 0.6316, 0.3694, 0.3922], ["Si", 0.8783, 0.1227, 0.3873], ["Si", 0.62, 0.8701, 0.388], ["Si", 0.8664, 0.6338, 0.3847], ["Si", 0.9995, 0.254, 0.3457], ["Si", 0.2496, 0.9977, 0.3463], ["Si", 0.0009, 0.7546, 0.3448], ["Si", 0.2488, 0.5026, 0.3439], ["Si", 0.502, 0.2517, 0.3466], ["Si", 0.7496, 0.9964, 0.3456], ["Si", 0.4951, 0.7476, 0.3451], ["Si", 0.7489, 0.4946, 0.3454], ["Si", 0.125, 0.125, 0.3011], ["Si", 0.375, 0.375, 0.3011], ["Si", 0.125, 0.625, 0.3011], ["Si", 0.375, 0.875, 0.3011], ["Si", 0.625, 0.125, 0.3011], ["Si", 0.875, 0.375, 0.3011], ["Si", 0.625, 0.625, 0.3011], ["Si", 0.875, 0.875, 0.3011], ["Si", 0.0, 0.0, 0.2581], ["Si", 0.25, 0.25, 0.2581], ["Si", 0.0, 0.5, 0.2581], ["Si", 0.25, 0.75, 0.2581], ["Si", 0.5, 0.0, 0.2581], ["Si", 0.75, 0.25, 0.2581], ["Si", 0.5, 0.5, 0.2581], ["Si", 0.75, 0.75, 0.2581], ["Si", 0.125, 0.375, 0.2151], ["Si", 0.375, 0.125, 0.2151], ["Si", 0.125, 0.875, 0.2151], ["Si", 0.375, 0.625, 0.2151], ["Si", 0.625, 0.375, 0.2151], ["Si", 0.875, 0.125, 0.2151], ["Si", 0.625, 0.875, 0.2151], ["Si", 0.875, 0.625, 0.2151], ["Si", 0.0, 0.25, 0.1721], ["Si", 0.25, 0.0, 0.1721], ["Si", 0.0, 0.75, 0.1721], ["Si", 0.25, 0.5, 0.1721], ["Si", 0.5, 0.25, 0.1721], ["Si", 0.75, 0.0, 0.1721], ["Si", 0.5, 0.75, 0.1721], ["Si", 0.75, 0.5, 0.1721], ["Si", 0.125, 0.125, 0.1291], ["Si", 0.375, 0.375, 0.1291], ["Si", 0.125, 0.625, 0.1291], ["Si", 0.375, 0.875, 0.1291], ["Si", 0.625, 0.125, 0.1291], ["Si", 0.875, 0.375, 0.1291], ["Si", 0.625, 0.625, 0.1291], ["Si", 0.875, 0.875, 0.1291], ["Si", 0.9952, 0.0022, 0.0862], ["Si", 0.2542, 0.2454, 0.0835], ["Si", 0.0076, 0.4915, 0.0862], ["Si", 0.2498, 0.7534, 0.085], ["Si", 0.5081, 0.9908, 0.0859], ["Si", 0.7457, 0.2561, 0.0853], ["Si", 0.4984, 0.4994, 0.0844], ["Si", 0.7547, 0.7479, 0.0858], ["Si", 0.1396, 0.3815, 0.0394], ["Si", 0.3847, 0.112, 0.0421], ["Si", 0.1068, 0.8652, 0.0433], ["Si", 0.3838, 0.6366, 0.042], ["Si", 0.6162, 0.3716, 0.0385], ["Si", 0.8814, 0.1412, 0.0442], ["Si", 0.6382, 0.8737, 0.0399], ["Si", 0.8761, 0.6118, 0.0461], ["Si", 0.0265, 0.2412, 0.9984], ["Si", 0.1847, 0.9942, 0.9916], ["Si", 0.0158, 0.7095, 0.001], ["Si", 0.2501, 0.5317, 0.997], ["Si", 0.5187, 0.2113, 0.9962], ["Si", 0.7478, 0.0286, 0.0025], ["Si", 0.5337, 0.7296, 0.9963], ["Si", 0.7345, 0.5156, 0.0007], ["O", 0.5374, 0.8585, 0.8248], ["Sn", 0.3379, 0.8996, 0.6199], ["O", 0.0703, 0.6824, 0.5675], ["Sn", 0.6494, 0.2836, 0.8659], ["O", 0.849, 0.5478, 0.7883], ["O", 0.0906, 0.4304, 0.5284], ["O", 0.2147, 0.3336, 0.4199], ["Sn", 0.2009, 0.8921, 0.7657], ["Sn", 0.8358, 0.1529, 0.6409], ["Sn", 0.804, 0.147, 0.7402], ["O", 0.4276, 0.1715, 0.6988], ["O", 0.6209, 0.4125, 0.8201], ["O", 0.3382, 0.6912, 0.6324], ["Sn", 0.2413, 0.6186, 0.5847], ["O", 0.9166, 0.4453, 0.5845], ["Sn", 0.191, 0.5977, 0.7645], ["Sn", 0.0985, 0.4294, 0.6869], ["Sn", 0.6971, 0.9482, 0.803], ["O", 0.1625, 0.9375, 0.9455], ["O", 0.2723, 0.2824, 0.5801], ["O", 0.7025, 0.0986, 0.6849], ["Sn", 0.9109, 0.7298, 0.9008], ["O", 0.5802, 0.4072, 0.9084], ["O", 0.3479, 0.5212, 0.549], ["Sn", 0.4835, 0.7666, 0.77], ["Sn", 0.4894, 0.8124, 0.8888], ["O", 0.7619, 0.2244, 0.9133], ["O", 0.3285, 0.0157, 0.0052], ["O", 0.0849, 0.7699, 0.8809], ["O", 0.366, 0.9878, 0.7558], ["Sn", 0.2886, 0.1631, 0.7405], ["O", 0.2616, 0.0756, 0.6353], ["O", 0.6144, 0.878, 0.7444], ["O", 0.1546, 0.0227, 0.72], ["Sn", 0.8966, 0.3898, 0.9142], ["O", 0.0873, 0.4393, 0.7532], ["O", 0.2477, 0.1373, 0.8831], ["O", 0.806, 0.6555, 0.5505], ["O", 0.1072, 0.5595, 0.821], ["O", 0.7698, 0.7702, 0.8022], ["O", 0.5232, 0.2247, 0.6215], ["O", 0.4517, 0.4458, 0.4735], ["Sn", 0.6, 0.3658, 0.6609], ["Sn", 0.2678, 0.2719, 0.8389], ["O", 0.0799, 0.7506, 0.7557], ["O", 0.4173, 0.4215, 0.6593], ["Sn", 0.8716, 0.7081, 0.7479], ["Sn", 0.8553, 0.0781, 0.5274], ["O", 0.8012, 0.2275, 0.4829], ["Sn", 0.7942, 0.0397, 0.9013], ["O", 0.2082, 0.2746, 0.6891], ["O", 0.4235, 0.7437, 0.7115], ["O", 0.6341, 0.6199, 0.9863], ["O", 0.6353, 0.12, 0.9891], ["O", 0.5581, 0.6449, 0.8718], ["Sn", 0.4139, 0.8542, 0.5189], ["O", 0.6153, 0.3597, 0.724], ["O", 0.9914, 0.2047, 0.5383], ["O", 0.443, 0.2108, 0.9517], ["O", 0.1404, 0.1091, 0.4427], ["O", 0.1926, 0.5873, 0.698], ["Sn", 0.0834, 0.3263, 0.582], ["Sn", 0.0058, 0.1189, 0.8157], ["Sn", 0.8316, 0.5242, 0.6349], ["O", 0.1226, 0.9586, 0.8187], ["O", 0.0228, 0.2066, 0.6254], ["O", 0.9263, 0.5125, 0.4746], ["O", 0.1762, 0.1724, 0.79], ["O", 0.6835, 0.9985, 0.5234], ["O", 0.4836, 0.9402, 0.6551], ["O", 0.0219, 0.5342, 0.9078], ["O", 0.9491, 0.0027, 0.4781], ["O", 0.6534, 0.536, 0.6457], ["O", 0.906, 0.2506, 0.7816], ["O", 0.8749, 0.0116, 0.7796], ["Sn", 0.1534, 0.955, 0.8835], ["O", 0.4415, 0.9877, 0.5682], ["O", 0.572, 0.9776, 0.9068], ["Sn", 0.9546, 0.5636, 0.5365], ["O", 0.1502, 0.4652, 0.6225], ["O", 0.362, 0.5162, 0.7474], ["O", 0.4781, 0.7653, 0.9508], ["O", 0.5611, 0.7584, 0.5306], ["O", 0.7585, 0.1358, 0.5827], ["Sn", 0.5083, 0.4208, 0.7697], ["O", 0.3427, 0.9262, 0.8837], ["Sn", 0.7329, 0.8101, 0.5278], ["O", 0.9823, 0.0563, 0.8763], ["Sn", 0.7015, 0.6019, 0.8287], ["O", 0.125, 0.1295, 0.9942], ["O", 0.8856, 0.9004, 0.5554], ["O", 0.6195, 0.6183, 0.4448], ["Sn", 0.0885, 0.0528, 0.661], ["O", 0.7199, 0.0936, 0.8449], ["O", 0.4482, 0.9759, 0.474], ["Sn", 0.0024, 0.3041, 0.4811], ["O", 0.2961, 0.8017, 0.5647], ["O", 0.1352, 0.627, 0.9855], ["O", 0.9957, 0.2824, 0.9505], ["O", 0.788, 0.7852, 0.469], ["O", 0.9283, 0.48, 0.6856], ["O", 0.8406, 0.3697, 0.8547], ["Sn", 0.9764, 0.822, 0.6054], ["O", 0.2874, 0.2358, 0.4898], ["Sn", 0.1709, 0.5933, 0.8789], ["Sn", 0.3799, 0.3565, 0.525], ["O", 0.5738, 0.6067, 0.7799], ["O", 0.9332, 0.7528, 0.9614], ["O", 0.4745, 0.2118, 0.859], ["O", 0.3231, 0.4894, 0.9545], ["O", 0.7713, 0.3246, 0.6442], ["O", 0.5304, 0.259, 0.5323], ["O", 0.3022, 0.7439, 0.7891], ["O", 0.8111, 0.4665, 0.9613], ["O", 0.9267, 0.9819, 0.6381], ["O", 0.1186, 0.6349, 0.4474], ["Sn", 0.3433, 0.2442, 0.6401], ["O", 0.6246, 0.1145, 0.4421], ["O", 0.0745, 0.3013, 0.8431], ["O", 0.6374, 0.1017, 0.7643], ["O", 0.8075, 0.5977, 0.8796], ["O", 0.886, 0.6999, 0.6374], ["O", 0.3014, 0.4391, 0.8657], ["Sn", 0.4252, 0.0919, 0.9036], ["O", 0.1401, 0.8793, 0.6319], ["O", 0.3751, 0.2902, 0.7834], ["O", 0.8235, 0.9921, 0.9605], ["O", 0.9376, 0.1568, 0.6966], ["O", 0.8027, 0.8655, 0.8816], ["Sn", 0.4398, 0.515, 0.9039], ["Sn", 0.3748, 0.5911, 0.6843], ["Sn", 0.5749, 0.1176, 0.5666], ["O", 0.3012, 0.7698, 0.4774], ["Sn", 0.5403, 0.0189, 0.7089], ["Sn", 0.9699, 0.4164, 0.806], ["O", 0.3329, 0.6664, 0.8903]]}, "definitions": "The barrier for holes is the channel's valence edge less the insulator's, and that for electrons is the insulator's conduction edge less the channel's. By our own rule, the glass's valence edge passes over one filled level for every 20 anions, which in oxides usually puts it 0.2 to 0.7 eV under the highest, and with nitrogen can put it further. Its conduction edge passes over up to as many empty levels that are spread over fewer than ten atoms.", "notes_on_the_results": {"why_null": "Most of this design's stacks have no gap, so charge can cross their interfaces and pin the line-up. The mean barriers are left null, as are those of each stack with no gap."}, "run_times": ["r²SCAN and HSE06 on the channel's crystal in our DFT code (8 atoms): 26 s on 16 vCPUs (Intel Xeon).", "melt, quench and vibrations of the glass with PET-MAD, 6 runs (111 atoms): 838 to 2,584 s each on 4 vCPUs (AMD EPYC, Intel Xeon).", "r²SCAN relaxation of the glass in our DFT code, 6 runs (111 atoms): 96 to 337 s each on 16 vCPUs (AMD EPYC).", "levels of the glass in our DFT code, once with HSE06 and twice with dielectric-dependent PBE0, 6 runs (111 atoms): 281 to 1,157 s each on 16 vCPUs (AMD EPYC, Intel Xeon).", "melt and quench of the insulator on the channel with PET-MAD, 10 runs (224 atoms): 994 to 1,898 s each on 16 vCPUs (AMD EPYC, Intel Xeon).", "r²SCAN relaxation of the stack in our DFT code, 10 runs (224 atoms): 106 to 267 s each on 16 vCPUs (AMD EPYC, Intel Xeon)."]}